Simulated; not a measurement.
{"property": "core-level binding energies and their shifts (XPS)", "surface": "α-cristobalite SiO₂(101) with 4.9 Si–CH₃ per nm²", "species": "XeF2 (xenon difluoride), after a reaction on the surface. It is split into CH3FXe (with CH3 from the slab, with no bond to the surface) and F (bonded to the surface's Si). Within the adsorbate 1 Xe–F bond opened. Within the slab 1 Si–C bond opened.", "structure_from": "r²SCAN+rVV10 in our DFT code relaxed it, after a search with a learned potential. That search was for the whole adsorbate and met this product on the way, so other products may lie lower, and the barrier to it wasn't calculated. In that functional it lies at -2.15 eV from the clean slab and the free adsorbate.", "series": ["Core levels of the products of the adsorption of fluorinating gases on α-cristobalite SiO₂(101) with 4.9 Si–CH₃ per nm², changing the gas", "Core levels of the products of the adsorption of XeF2 on α-cristobalite SiO₂(101), changing how the surface is ended"], "slab": "The slab was cut from the bulk crystal, with two sheets of tetrahedra. Its lowest layers are held at the bulk's places, and their cut bonds are capped with H. Its top was annealed with the learned potential PET-MAD-S 1.6, and r²SCAN+rVV10 then chose among several forms. Here its cell has 56 O, 32 Si, 32 H, 8 C, Xe and 2 F in all, on 1.63 nm², which makes 0.61 of the added species per nm².", "definition": "A binding energy is the energy that takes one electron out of that atom's core shell, with the other electrons relaxed and the nuclei held, as in the main line of an X-ray photoelectron spectrum (XPS). It counts from the clean face's vacuum level, with the substrate's own lines held where they are on the clean face, as spectra are aligned in practice. A measured spectrum counts from the sample's Fermi level, and so lies several eV lower, so it's the distances between the lines here, the substrate's included, that compare with one. A shift is this line less the other, so that a positive one is a higher binding energy. Its initial-state part is the change in the depth of the shell's Kohn–Sham level without a hole, and its final-state part is the rest, which is negative where the hole is better screened. Satellites, multiplets and vibrations are left out.", "method": "Plane-wave PAW DFT in VASP 6.6.1, in r²SCAN, HSE06 and PBEsol, all on that one structure, with a cutoff of 450 eV, real-space projectors, Gaussian smearing of 0.05 eV, the Γ point, and the Coulomb kernel cut off across the vacuum. The PAW files are O, Si_GW, H, C, Xe_GW and F. Each energy is the difference of two self-consistent total energies, with and without the hole (ΔSCF). The hole is spherical and has no spin, and the rest of the core is frozen. The runs have no spin. The electron leaves the slab. Our own classical correction turns the thin slab, with a hole in every cell, into a thick solid with one hole. It treats the hole as a charge in a layered dielectric (after Komsa and Pasquarello, Phys. Rev. Lett. 110, 095505, 2013), whose permittivity is the slab's own answer to a field in r²SCAN. With a hole the bands' fillings are held, with few or no empty bands, so VASP's warnings of too few bands and of their order are expected. The energy is minimised until a step gains under 3 meV, or for at most 16 steps (twice, if those still gain over 30), in PBEsol from the ground state's orbitals, and then in each other functional from the last one's. That aims at the state which grows out of the ground state, though where the hole pulls an empty level down, electrons can drift into it. Charges are Bader's, from critic2, and count the hole's own. They're only a rough guide to a shift, since a hole makes its atom's basin swell, and the border between two atoms of one element moves easily. So a species' gain of Bader electrons overstates what the hole draws from the slab, most of all where its atom is bonded to the surface. A bond here is a distance within about 0.4 Å of the sum of two covalent radii.", "scale": "The calculation gives only differences, so each functional is made to match one measured line of each element, which no shift depends on: Xe 3d5/2 at 676.7 eV in Xe gas (as given by Schippers et al., 2014); F 1s at 694.31 eV in HF gas (as given by Beach, 1985); Si 2p3/2 at 107.1 eV in SiH4 gas (our estimate from the 107.3 eV that Ozaki et al., 2016 give for Si 2p, which we take for the doublet's centre); C 1s at 290.84 eV in CH4 gas (as given by Wang and Chong, 2025); O 1s at 539.9 eV in H2O gas (as given by Ozaki et al., 2016).", "known_errors": "Our lab check was on OH, water and small molecules on oxides, half of them on TiO₂. r²SCAN missed 14 measured shifts between two lines of one element in one sample by 0.30 eV on average, or 11% of their mean size (HSE06 by 0.31 eV and PBEsol by 0.29 eV), and by 1.1 at most, and had the right sign in 14 of the 14 of 0.2 eV or more. It missed 4 distances between lines of unlike elements by 0.34 eV on average, or 0.16% (HSE06 by 0.26 eV and PBEsol by 0.53 eV), and by 0.5 at most. That met our own marks. It had no case like this one, with such a species on this sort of substrate, so these values' errors may be larger. On the molecules by which we chose the PAW files, r²SCAN's shifts differed on average from those of all-electron PySCF, whose whole core relaxes, by 0.04 eV for Xe (1%; 2 molecules; 0.05 eV in the final-state part alone), 0.03 eV for F (3%; 8 molecules; 0.01 eV in the final-state part alone), 0.18 eV for Si (7%; 6 molecules; 0.11 eV in the final-state part alone), 0.05 eV for C (1%; 10 molecules; 0.03 eV in the final-state part alone) and 0.03 eV for O (2%; 8 molecules; 0.05 eV in the final-state part alone). In tests on a few insulators and semiconductors, a line moved by 0.03 eV on average and 0.16 at most with the holes twice as far apart, at the same coverage (21 holes, in PBEsol); by 0.03 eV on average and 0.10 at most with a thicker slab (9 holes, in PBEsol); by 0.01 eV on average and 0.08 at most with a finer k-mesh (15 holes, in PBEsol); by 0.03 eV on average and 0.13 at most with a cutoff of 600 eV and exact projectors (9 holes, in r²SCAN). Between our thin slabs of one compound, the distance of the substrate's own lines from each other varies by up to about 0.4 eV (0.7 in SrTiO₃). No shift of a surface species from a free molecule was checked against measurements, and such a one also has the error of the face's vacuum level. The lines are for this coverage, and include the field of the species in the other cells. In three PBEsol tests outside metals, a quarter of the coverage moved a line by 0.14 to 0.37 eV, or 14 to 27% of the species' change to the vacuum level. A line also depends on its structure: bonds 0.02 Å shorter moved one molecule's Hf 4f by 0.22 eV.", "substrate": {"about": "Its own lines are of a hole on one atom near the clean slab's middle, which is only 4 Å under its outermost atoms, moved by their initial-state shifts to the mean of that element's atoms there.", "binding_energy_eV": {"Si 2p3/2": {"r²SCAN": 107.46, "HSE06": 107.46, "PBEsol": 107.22}, "O 1s": {"r²SCAN": 536.82, "HSE06": 536.75, "PBEsol": 536.8}}, "electronic_permittivity_in_the_slab's_middle_in_r²SCAN": 2.2, "change_of_the_vacuum_level_from_the_clean_face's_in_r²SCAN_eV": 0.29}, "lines": [{"line": "Xe 3d5/2", "atom": "Xe1", "which_is": "Xe in FXe, bonded to F, and to C of the surface", "atoms_like_it_with_itself": 1, "bond_lengths_ang": {"F": [2.17], "surface C": [2.22]}, "height_over_the_clean_face's_outermost_heavy_atom_ang": 2.3, "binding_energy_eV": {"r²SCAN": 676.76, "HSE06": 676.87, "PBEsol": 676.7}, "shifts": [{"from": "free XeF2's Xe bonded to 2 F", "eV": {"r²SCAN": -2.86, "HSE06": -2.96, "PBEsol": -2.78}, "initial-state_part_in_r²SCAN_eV": -1.84, "final-state_part_in_r²SCAN_eV": -1.02}], "in_r²SCAN": {"bader_charge_without_and_with_the_hole_e": [0.7, 1.2], "species'_gain_of_bader_electrons_with_the_hole": 0.37, "correction_for_the_hole's_images_already_included_eV": 2.33}}, {"line": "F 1s", "atom": "F2", "which_is": "F, bonded to Si of the surface", "atoms_like_it_with_itself": 1, "bond_lengths_ang": {"surface Si": [1.59]}, "height_over_the_clean_face's_outermost_heavy_atom_ang": -0.8, "binding_energy_eV": {"r²SCAN": 691.7, "HSE06": 691.62, "PBEsol": 691.58}, "shifts": [{"from": "free XeF2's F bonded to Xe", "eV": {"r²SCAN": 0.35, "HSE06": 0.4, "PBEsol": 0.12}, "initial-state_part_in_r²SCAN_eV": 0.11, "final-state_part_in_r²SCAN_eV": 0.24}], "in_r²SCAN": {"bader_charge_without_and_with_the_hole_e": [-0.86, -0.03], "species'_gain_of_bader_electrons_with_the_hole": 0.14, "correction_for_the_hole's_images_already_included_eV": 2.02}}, {"line": "F 1s", "atom": "F3", "which_is": "F in FXe, bonded to Xe", "atoms_like_it_with_itself": 1, "bond_lengths_ang": {"Xe": [2.17]}, "height_over_the_clean_face's_outermost_heavy_atom_ang": 2.4, "binding_energy_eV": {"r²SCAN": 687.11, "HSE06": 686.92, "PBEsol": 687.34}, "shifts": [{"from": "free XeF2's F bonded to Xe", "eV": {"r²SCAN": -4.23, "HSE06": -4.3, "PBEsol": -4.13}, "initial-state_part_in_r²SCAN_eV": -3.22, "final-state_part_in_r²SCAN_eV": -1.01}], "in_r²SCAN": {"bader_charge_without_and_with_the_hole_e": [-0.71, 0.0], "species'_gain_of_bader_electrons_with_the_hole": 0.36, "correction_for_the_hole's_images_already_included_eV": 2.33}}, {"line": "Si 2p3/2", "atom": "Si4", "which_is": "surface Si bonded to 3 O, and to F of the species", "atoms_like_it_with_itself": 1, "bond_lengths_ang": {"O": [1.6, 1.6, 1.61], "species F": [1.59]}, "height_over_the_clean_face's_outermost_heavy_atom_ang": -2.3, "binding_energy_eV": {"r²SCAN": 108.17, "HSE06": 108.2, "PBEsol": 107.89}, "shifts": [{"from": "the substrate's own line", "eV": {"r²SCAN": 0.71, "HSE06": 0.74, "PBEsol": 0.67}, "initial-state_part_in_r²SCAN_eV": 0.47, "final-state_part_in_r²SCAN_eV": 0.24}], "in_r²SCAN": {"bader_charge_without_and_with_the_hole_e": [3.24, 3.54], "correction_for_the_hole's_images_already_included_eV": 1.95}}, {"line": "C 1s", "atom": "C5", "which_is": "surface C bonded to 3 H, and to Xe of the species", "atoms_like_it_with_itself": 1, "bond_lengths_ang": {"H": [1.08, 1.08, 1.08], "species Xe": [2.22]}, "height_over_the_clean_face's_outermost_heavy_atom_ang": 2.0, "binding_energy_eV": {"r²SCAN": 290.43, "HSE06": 290.54, "PBEsol": 290.42}, "in_r²SCAN": {"bader_charge_without_and_with_the_hole_e": [-0.2, -1.08], "correction_for_the_hole's_images_already_included_eV": 2.32}}], "agreement_of_the_functionals": {"shifts_whose_sign_they_agree_on": 4, "shifts_whose_sign_they_disagree_on": 0, "their_mean_span": "0.17 eV, or 9% of the shifts' mean size"}, "clean_face's_top_atoms'_binding_energies_in_r²SCAN_eV": ["C bonded to 3 H and Si, 0.0 Å deep: 289.29", "Si bonded to 3 O and C, 1.7 Å deep: 107.06", "Si bonded to 4 O, 2.8 Å deep: 107.51", "C bonded to 3 H and Si, 0.5 Å deep: 289.20", "Si bonded to 3 O and C, 2.2 Å deep: 107.03"], "structure": {"about": "In Å, with z along the outward normal. The atoms with lines are numbered, and the rest of the species and the slab's nearest atoms follow.", "cell_ang": [[12.857, 0.0, 0.0], [-2.052, 12.692, 0.0], [0.0, 0.0, 22.0]], "atoms": ["Xe1 0.00 0.00 0.00", "F2 -0.44 -0.72 -3.08", "F3 1.52 1.54 0.14", "Si4 -0.46 -1.24 -4.58", "C5 -1.55 -1.57 -0.25", "H -1.03 -2.44 -0.64", "H -2.27 -1.16 -0.96", "H -1.98 -1.75 0.73", "O 0.15 -0.09 -5.51", "O -1.97 -1.60 -4.97", "O 0.45 -2.57 -4.63", "H 2.93 0.66 -1.56", "H 0.46 2.58 -1.91", "H 2.30 -0.83 -2.26", "Si 0.30 -4.13 -5.04", "Si -3.44 -0.93 -5.03", "H -1.20 2.12 -2.31", "Si 0.91 1.34 -5.51", "C 3.15 -0.14 -2.27", "O -3.28 0.62 -4.60", "C -0.50 2.95 -2.29", "O 2.11 1.36 -4.44", "O -0.36 -4.27 -6.51"]}, "run_times": ["the ground state of a slab in VASP, in PBEsol and then r²SCAN and then HSE06, with its answer to a field (131 atoms): 1,176 s on 16 vCPUs (AMD EPYC).", "a core hole of a slab in VASP, in PBEsol and then r²SCAN and then HSE06, 5 runs (131 atoms): 629 to 1,077 s each on 16 vCPUs (AMD EPYC)."]}